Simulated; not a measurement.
{"formula": "Li2Mo4O13", "space_group": "P-1", "property": "electric field gradients and quadrupole couplings", "method": {"name": "r²SCAN", "program": "dft", "known_error": "In our tests on 74 crystals, 83 quadrupole couplings of various elements lay typically 10% from the measured ones, and within 25% four times in five, though small ones can be far off."}, "notes": ["The gradients are for atoms at rest. Vzz is the tensor's principal value of largest size. A coupling is the size of eQVzz/h, for the isotope's tabulated quadrupole moment Q (Stone, IAEA, INDC(NDS)-0833, 2021). A site's number counts its element's sites in the structure's order.", "The remaining notes are on the crystal's structure and ground state.", "The gap in r²SCAN is typically 20 to 30% too narrow, by our tests."], "caution": "Some of these results are doubtful; see the notes after them.", "values": {"sites": {"Li1": {"Vzz_1e21_V_per_m2": 0.104, "asymmetry": 0.11, "Vzz_axis": "at 88° to its shortest bond (to O)", "isotope": "7Li", "quadrupole_coupling_size_MHz": 0.101, "highest_NQR_line_MHz": 0.05}, "Li2": {"Vzz_1e21_V_per_m2": -0.078, "asymmetry": 0.99, "isotope": "7Li", "quadrupole_coupling_size_MHz": 0.075, "highest_NQR_line_MHz": 0.043}, "Li3": {"Vzz_1e21_V_per_m2": -0.074, "asymmetry": 0.89, "Vzz_axis": "at 26° to its shortest bond (to O)", "isotope": "7Li", "quadrupole_coupling_size_MHz": 0.071, "highest_NQR_line_MHz": 0.04}, "Mo1": {"Vzz_1e21_V_per_m2": 10.8, "asymmetry": 0.32, "isotope": "95Mo", "quadrupole_coupling_size_MHz": 5.74, "highest_NQR_line_MHz": 1.69}, "Mo2": {"Vzz_1e21_V_per_m2": 8.44, "asymmetry": 0.7, "isotope": "95Mo", "quadrupole_coupling_size_MHz": 4.49, "highest_NQR_line_MHz": 1.25}, "Mo3": {"Vzz_1e21_V_per_m2": 12.7, "asymmetry": 0.49, "isotope": "95Mo", "quadrupole_coupling_size_MHz": 6.76, "highest_NQR_line_MHz": 1.95}, "Mo4": {"Vzz_1e21_V_per_m2": 7.21, "asymmetry": 0.58, "isotope": "95Mo", "quadrupole_coupling_size_MHz": 3.84, "highest_NQR_line_MHz": 1.09}, "Mo5": {"Vzz_1e21_V_per_m2": 12.1, "asymmetry": 0.6, "isotope": "95Mo", "quadrupole_coupling_size_MHz": 6.42, "highest_NQR_line_MHz": 1.81}, "Mo6": {"Vzz_1e21_V_per_m2": -7.83, "asymmetry": 0.85, "isotope": "95Mo", "quadrupole_coupling_size_MHz": 4.16, "highest_NQR_line_MHz": 1.13}, "O1": {"Vzz_1e21_V_per_m2": 6.29, "asymmetry": 0.29, "isotope": "17O", "quadrupole_coupling_size_MHz": 3.9, "highest_NQR_line_MHz": 1.15}, "O2": {"Vzz_1e21_V_per_m2": 3.68, "asymmetry": 0.57, "isotope": "17O", "quadrupole_coupling_size_MHz": 2.28, "highest_NQR_line_MHz": 0.646}, "O3": {"Vzz_1e21_V_per_m2": 3.32, "asymmetry": 0.63, "isotope": "17O", "quadrupole_coupling_size_MHz": 2.05, "highest_NQR_line_MHz": 0.577}, "O4": {"Vzz_1e21_V_per_m2": 5.0, "asymmetry": 0.47, "isotope": "17O", "quadrupole_coupling_size_MHz": 3.1, "highest_NQR_line_MHz": 0.892}, "O5": {"Vzz_1e21_V_per_m2": 4.44, "asymmetry": 0.93, "isotope": "17O", "quadrupole_coupling_size_MHz": 2.75, "highest_NQR_line_MHz": 0.735}, "O6": {"Vzz_1e21_V_per_m2": -1.68, "asymmetry": 0.72, "isotope": "17O", "quadrupole_coupling_size_MHz": 1.04, "highest_NQR_line_MHz": 0.288}, "O7": {"Vzz_1e21_V_per_m2": -2.71, "asymmetry": 0.62, "isotope": "17O", "quadrupole_coupling_size_MHz": 1.68, "highest_NQR_line_MHz": 0.472}, "O8": {"Vzz_1e21_V_per_m2": 2.48, "asymmetry": 0.43, "isotope": "17O", "quadrupole_coupling_size_MHz": 1.53, "highest_NQR_line_MHz": 0.445}, "O9": {"Vzz_1e21_V_per_m2": 3.16, "asymmetry": 0.96, "isotope": "17O", "quadrupole_coupling_size_MHz": 1.96, "highest_NQR_line_MHz": 0.521}, "O10": {"Vzz_1e21_V_per_m2": -5.7, "asymmetry": 0.79, "isotope": "17O", "quadrupole_coupling_size_MHz": 3.53, "highest_NQR_line_MHz": 0.966}, "O11": {"Vzz_1e21_V_per_m2": 3.64, "asymmetry": 0.33, "isotope": "17O", "quadrupole_coupling_size_MHz": 2.25, "highest_NQR_line_MHz": 0.662}, "O12": {"Vzz_1e21_V_per_m2": -4.15, "asymmetry": 0.65, "isotope": "17O", "quadrupole_coupling_size_MHz": 2.57, "highest_NQR_line_MHz": 0.72}, "O13": {"Vzz_1e21_V_per_m2": 4.15, "asymmetry": 0.51, "isotope": "17O", "quadrupole_coupling_size_MHz": 2.57, "highest_NQR_line_MHz": 0.736}, "O14": {"Vzz_1e21_V_per_m2": 5.56, "asymmetry": 0.49, "isotope": "17O", "quadrupole_coupling_size_MHz": 3.44, "highest_NQR_line_MHz": 0.99}, "O15": {"Vzz_1e21_V_per_m2": 3.25, "asymmetry": 0.37, "isotope": "17O", "quadrupole_coupling_size_MHz": 2.01, "highest_NQR_line_MHz": 0.589}, "O16": {"Vzz_1e21_V_per_m2": 4.97, "asymmetry": 0.21, "isotope": "17O", "quadrupole_coupling_size_MHz": 3.07, "highest_NQR_line_MHz": 0.914}, "O17": {"Vzz_1e21_V_per_m2": 5.81, "asymmetry": 0.38, "isotope": "17O", "quadrupole_coupling_size_MHz": 3.6, "highest_NQR_line_MHz": 1.05}, "O18": {"Vzz_1e21_V_per_m2": 4.6, "asymmetry": 0.43, "isotope": "17O", "quadrupole_coupling_size_MHz": 2.85, "highest_NQR_line_MHz": 0.826}, "O19": {"Vzz_1e21_V_per_m2": -2.42, "asymmetry": 0.34, "isotope": "17O", "quadrupole_coupling_size_MHz": 1.5, "highest_NQR_line_MHz": 0.44}, "O20": {"Vzz_1e21_V_per_m2": 4.36, "asymmetry": 0.61, "isotope": "17O", "quadrupole_coupling_size_MHz": 2.7, "highest_NQR_line_MHz": 0.761}}}, "structure": {"cell": {"a": 8.232, "b": 8.606, "c": 11.559, "alpha": 111.16, "beta": 94.79, "gamma": 95.72}, "sites": [["Li", "2i", 0.1966, 0.035, 0.3762], ["Li", "2i", 0.2011, 0.4808, 0.993], ["Li", "2i", 0.4033, 0.0083, 0.6266], ["Mo", "2i", 0.0832, 0.6732, 0.6387], ["Mo", "2i", 0.1271, 0.302, 0.6375], ["Mo", "2i", 0.1353, 0.8526, 0.034], ["Mo", "2i", 0.2695, 0.679, 0.3649], ["Mo", "2i", 0.4678, 0.1646, 0.9641], ["Mo", "2i", 0.4738, 0.6551, 0.6376], ["O", "1a", 0, 0, 0], ["O", "2i", 0.003, 0.3272, 0.005], ["O", "2i", 0.0504, 0.2161, 0.4164], ["O", "2i", 0.0592, 0.532, 0.3983], ["O", "2i", 0.0916, 0.813, 0.3866], ["O", "2i", 0.1097, 0.7641, 0.7967], ["O", "2i", 0.1601, 0.9359, 0.1934], ["O", "2i", 0.1606, 0.3768, 0.7958], ["O", "2i", 0.2403, 0.1376, 0.586], ["O", "2i", 0.2442, 0.4878, 0.6112], ["O", "2i", 0.2522, 0.5838, 0.2084], ["O", "2i", 0.283, 0.7619, 0.5921], ["O", "2i", 0.3147, 0.714, 0.0029], ["O", "2i", 0.3475, 1.0004, 0.0083], ["O", "2i", 0.3561, 0.3286, 0.0014], ["O", "2i", 0.3923, 0.194, 0.3817], ["O", "2i", 0.4109, 0.5358, 0.4159], ["O", "2i", 0.4112, 0.8566, 0.4044], ["O", "2i", 0.4374, 0.0777, 0.8037], ["O", "2i", 0.4835, 0.7125, 0.7946]], "relaxed_in": "r²SCAN", "starting_structure": "a calculated one from the Materials Project"}, "ground_state": {"method": "r²SCAN", "program": "dft", "energy_above_hull_meV_per_atom": 9, "magnetic_order": "none"}, "notes_on_the_results": {"notes": ["Where the asymmetry is near 1, Vzz's sign and axis say little."]}, "run_times": {"this_property": ["r²SCAN single point with electric field gradients (57 atoms, 60 k-points): 61 s on 16 vCPUs (Intel Xeon)."]}}